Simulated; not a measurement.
{"formula": "LaYPd2As2", "space_group": "P-3m1", "property": "electric field gradients and quadrupole couplings", "method": {"name": "r²SCAN", "program": "dft", "known_error": "In our tests on 74 crystals, 83 quadrupole couplings of various elements lay typically 10% from the measured ones, and within 25% four times in five, though small ones can be far off."}, "notes": ["The gradients are for atoms at rest. Vzz is the tensor's principal value of largest size. A coupling is the size of eQVzz/h, for the isotope's tabulated quadrupole moment Q (Stone, IAEA, INDC(NDS)-0833, 2021)."], "caution": "Some of these results are doubtful; see the notes after them.", "structure": {"cell": {"a": 4.356, "c": 7.737}, "sites": [["La", "1a", 0, 0, 0], ["Y", "1b", 0, 0, 0.5], ["Pd", "2d", "1/3", "2/3", 0.272], ["As", "2d", "1/3", "2/3", 0.7433]], "relaxed_in": "r²SCAN", "starting_structure": "a calculated one from the Alexandria database"}, "values": {"sites": {"La": {"Vzz_1e21_V_per_m2": 0.1, "asymmetry": 0.0, "isotope": "139La", "quadrupole_coupling_size_MHz": 0.477, "highest_NQR_line_MHz": 0.102}, "Y": {"Vzz_1e21_V_per_m2": 0.39, "asymmetry": 0.0}, "Pd": {"Vzz_1e21_V_per_m2": null}, "As": {"Vzz_1e21_V_per_m2": -6.66, "asymmetry": 0.0, "Vzz_axis": "along c", "isotope": "75As", "quadrupole_coupling_size_MHz": 50.1, "highest_NQR_line_MHz": 25.1}}}, "ground_state": {"method": "r²SCAN", "program": "dft", "energy_above_hull_meV_per_atom": 7, "magnetic_order": "none"}, "notes_on_the_results": {"notes": ["In 10²¹ V/m², Vzz comes out as +15.9 (asymmetry 0.00) at Pd. That isn't given as a value, since it's what is left of large parts that cancel, on which our codes have disagreed.", "By Löwdin's projections, As's p orbital along the axis of Vzz holds 1.40 electrons, and the two across it 1.28 each on average. These counts move charge from anions to cations, so they compare only between sites with like neighbours, and to about 0.03 electron. In our tests an imbalance of under 0.2 electron followed the gradient poorly.", "At La and Y, a coarser mesh of k-points may change the gradient by up to a quarter, or by 0.04 × 10²¹ V/m² where it is small."]}, "run_times": {"this_property": ["r²SCAN single point with electric field gradients (6 atoms, 3,600 k-points): 16 s on 16 vCPUs (AMD EPYC).", "r²SCAN single point with electric field gradients (6 atoms, 1,944 k-points): 35 s on 4 vCPUs (AMD EPYC).", "r²SCAN single point (6 atoms, 972 k-points): 26 s on 4 vCPUs (AMD EPYC).", "Together these used 8.3 vCPU-minutes."]}}